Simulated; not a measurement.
{"formula": "SrSn2O3", "space_group": "Pcca", "property": "vacancy", "of": {"defect": "O vacancy", "site": ["O", "8f", 0.0722, 0.1637, 0.9511], "charge": 0}, "method": {"name": "r²SCAN+rVV10 supercell, relaxed in a fixed cell", "program": "dft", "known_error": "In 25 pure metals the vacancy's energy was 0.3 eV from the measured one on average and up to 1.1 eV off, and O's in twelve oxides 0.8 eV and up to 1.9; no alloy or metallic compound was checked, and of magnetic compounds only two oxides, whose O vacancies were 0.3 and 0.9 eV too high."}, "notes": ["It is in a supercell of 72 atoms that repeats every 11.2 Å.", "In the compound the chemical potential of O is at most its element's, and wherever it is lower, the vacancy costs less by as much.", "Only the neutral defect was calculated, though in a crystal with a gap a charged one may cost less.", "An element's sites are numbered in the order in which the structure lists them.", "The values leave out spin–orbit coupling.", "The remaining notes are on the crystal's structure and ground state.", "The gap in r²SCAN+rVV10 is typically 20 to 30% too narrow, by our tests."], "values": {"formation_energy_with_its_atom_put_in_its_element_eV": 4.81, "the_same_with_no_atom_moved_eV": 4.92, "element_as": "O₂ molecules", "change_of_net_moment_muB": 0.0}, "structure": {"cell": {"a": 5.686, "b": 9.64, "c": 9.831}, "sites": [["Sr", "4d", 0.25, 0, 0.1241], ["Sn", "8f", 0.1326, 0.2878, 0.4097], ["O", "4c", 0, 0.164, 0.25], ["O", "8f", 0.0722, 0.1637, 0.9511]], "relaxed_in": "r²SCAN+rVV10", "starting_structure": "a calculated one from the Open Quantum Materials Database"}, "ground_state": {"method": "r²SCAN+rVV10", "program": "dft", "energy_above_hull_meV_per_atom": 139, "magnetic_order": "none"}, "notes_on_the_results": {"notes": ["Of the sites that DFT relaxed, the cheapest is O2.", "Relaxing moves the nearest atoms: 2 Sn by 0.07 Å inwards.", "The crystal's gap in r²SCAN+rVV10 is 2.26 eV, and the vacancy leaves 2.0 electrons in it, about 1.1 eV above the valence band.", "A learned potential (PET-OMat) gave DFT its first guesses, and found no other low minimum by pushing the atoms around this vacancy. Also relaxed: O1, 0.17 eV higher (its largest move is O's 0.15 Å and its highest filled level lies about 1.1 eV above the valence band)."]}, "run_times": {"this_property": ["The learned potential PET-OMat, relaxations of a supercell with a vacancy (71 atoms, 2 defect positions): 75 s on 16 vCPUs (AMD EPYC).", "r²SCAN+rVV10 relaxation in a fixed cell, 3 runs (6 k-points): from 39 s (72 atoms, 6 steps) to 59 s (71 atoms, 7 steps) on 16 vCPUs (AMD EPYC), summing to 2.6 min.", "r²SCAN+rVV10 single point, 9 runs: from 10 s (24 atoms, 18 k-points) to 62 s (71 atoms, 6 k-points, spin-polarised) on 16 vCPUs (AMD EPYC), summing to 5.8 min.", "Together these used 2.6 vCPU-hours.", "Its runs, timed or not, include those on the perfect crystal, but not any shared ones behind its element's energy."]}}